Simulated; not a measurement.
{"formula": "Zr2Ru3Si4", "space_group": "C2/c", "property": "a calculation that gave no result", "of": {"calculation": "a search for hops in a learned potential", "settings": {"ion": "Si", "by": "interstitial"}}, "method": {"name": "a search for hops in a learned potential, for the crystal as relaxed in r²SCAN", "program": "UPET 0.3.1, and the DFT code"}, "structure": {"cell": {"a": 18.973, "b": 5.35, "c": 13.304, "beta": 127.75}, "sites": [["Zr", "8f", 0.0736, 0.127, 0.1486], ["Zr", "8f", 0.1666, 0.3731, 0.8627], ["Ru", "8f", 0.0212, 0.3904, 0.915], ["Ru", "8f", 0.1237, 0.1397, 0.4343], ["Ru", "8f", 0.2379, 0.0897, 0.7205], ["Si", "4e", 0, 0.37, 0.25], ["Si", "4e", 0, 0.8794, 0.25], ["Si", "8f", 0.1132, 0.3598, 0.6051], ["Si", "8f", 0.17, 0.2444, 0.065], ["Si", "8f", 0.2357, 0.1235, 0.3961]], "relaxed_in": "r²SCAN", "starting_structure": "a calculated one from the Materials Project"}, "ground_state": {"method": "r²SCAN", "program": "dft", "energy_above_hull_meV_per_atom": 0, "magnetic_order": "none"}, "notes_on_the_results": {"notes": ["No barrier is given for interstitial Si, since the search in the learned potential failed to reach the saddle of a hop that may decide the barrier, and a second search, in PET-OMat, gave no sound path either. So DFT had no sound path to calculate. The search ran in the learned potential PET-MAD, in a supercell of 108 atoms that repeats every 12.4 Å, with the crystal's lattice held. The interstitial and its saddles were then relaxed again in a cell of 324 atoms (15.1 Å), whose energies are given. The interstitial can rest in several forms. Form A is at (0.07, 0.11, 0.52), with 2 Si at 2.24 to 2.50 Å and 4 Ru at 2.30 to 2.69 Å. Form B, which is 0.56 eV higher, is at (0.13, 0.32, 0.49), with 2 Ru at 2.15 to 2.38 Å and 3 Si at 2.21 to 2.57 Å. Form C, which is 0.81 eV higher, is at (0.14, 0.13, 0.41), with 1 Ru at 2.22 Å and 4 Si at 2.24 to 2.60 Å (1 atom of Ru has moved 1.5 Å). Form D, which is 0.77 eV higher, is at (0.02, 0.15, 0.90), with 2 Ru at 2.15 to 2.41 Å and 3 Si at 2.27 to 2.63 Å. Energies are counted from the interstitial's lowest form. The interstitial's lowest hops are one from form A to form B, of 1.75 Å, with its saddle at 0.82 eV; one from form A to form D, of 1.87 Å, at 1.02 eV; one from form B to form D, in which 2 atoms move together, by 3.50 and 1.81 Å, at 1.09 eV; one from form D to form D, in which 2 atoms move together, by 1.81 and 1.81 Å, at 1.11 eV; one from form B to form B, in which 2 atoms move together, by 3.10 and 2.47 Å, at 1.23 eV. Of 31 candidate hops, 16 were followed to a saddle. As the potential relaxes them, without DFT, the hops that it followed to a saddle cross the crystal along b at 1.23 eV, which is at best an upper limit. That figure doesn't count as a value. Halfway along, and roughly relaxed by the potential in the smaller cell, 3 hops whose saddles weren't reached lie at 0.66 eV (though its saddle is probably over 0.77), 0.78 eV and 1.11 eV. The search broke down there, so that is no result. Every barrier, place, length and energy here, but the perfect crystal's, comes from structures that the learned potential relaxed and DFT didn't. Fixed settings of the search for hops, unless a run says otherwise: BFGS relaxes the defect's forms to 0.015 eV/Å or for 150 steps, whichever comes first. A band starts with 5 to 9 images between its ends, and has springs of 1 eV/Å² and the improved tangent. FIRE moves it to 0.3 eV/Å or for 25 steps, and then, with its top image climbing and looser limits for the others, to 0.04 eV/Å or for 80 steps. A band that passes a resting place is split there. A top image that hasn't settled is then moved on its own, by BFGS. A hop is given up if its ends relax to other places, if over 0.12 eV/Å is left on its top image, or if an atom jumps over 2.2 Å between images. In a larger cell BFGS relaxes each form and saddle to 0.01 eV/Å or for 110 steps, with a saddle kept from moving along its band. Any band still running 120 minutes into the search is stopped, and so is any relaxation at 180 minutes. Within one search, any second potential only recalculates the energies, with no atom moved, and its figures aren't given here."]}, "run_times": {"this_calculation": ["The learned potential PET-MAD, relaxations and nudged elastic bands for an interstitial's hops (109 atoms, at least 16 paths, minima and saddles relaxed again with 325 atoms): 89 min on 16 vCPUs (AMD EPYC).", "The learned potential PET-OMat, relaxations and nudged elastic bands for an interstitial's hops (109 atoms, at least 19 paths, minima and saddles relaxed again with 325 atoms): 2.0 h on 16 vCPUs (AMD EPYC).", "Together these used 56 vCPU-hours."]}}